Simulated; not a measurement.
{"formula": "Cs2Pu2HfSe6", "space_group": "C2/m", "property": "electric field gradients and quadrupole couplings", "method": {"name": "r²SCAN+rVV10", "program": "dft", "known_error": "In our tests on 74 crystals, none a known magnet or with a U, 83 quadrupole couplings lay typically 10% from the measured ones, but small ones can be far off, and in four salts with nearly degenerate d orbitals Fe's Mössbauer splittings were mostly 1.6 to 3 times too large."}, "notes": ["The gradients are for atoms at rest. Vzz is the tensor's principal value of largest size. A coupling is the size of eQVzz/h, for the isotope's tabulated quadrupole moment Q (Stone, IAEA, INDC(NDS)-0833, 2021). A site's number counts its element's sites in the structure's order.", "Spin–orbit coupling is left out, which can move the gradients at and beside Pu and Hf. In our tests it moved some heavy elements' by next to nothing, and Bi's in Bi₂Se₃ by over half.", "The gradients are those of the magnetic state, whose order, uneven filling of the orbitals or slight distortion can give a site a gradient or an asymmetry that the structure's symmetry forbids. Where it makes a site's atoms differ, the largest is given. An NQR line leaves out the hyperfine field of that order, which would split it.", "The remaining notes are on the crystal's structure and ground state.", "A partly filled 5f shell has several states in r²SCAN, and a calculation can end in one that is up to 0.1 eV per atom above the lowest, with another gap and another ranking of the magnetic orders.", "r²SCAN puts the filled 5f levels of plutonium too high and the empty ones too low, so the real gap may be much wider than r²SCAN's.", "r²SCAN+rVV10 can choose the wrong magnetic order, or give one to a crystal that really has none."], "caution": "The crystal's structure or ground state is in some doubt; see the notes after the results.", "values": {"sites": {"Cs": {"Vzz_1e21_V_per_m2": -11.4, "asymmetry": 0.15, "Vzz_axis": "at 42° to its shortest bond (to Se)", "isotope": "133Cs", "quadrupole_coupling_size_MHz": 0.942, "highest_NQR_line_MHz": 0.201}, "Pu": {"Vzz_1e21_V_per_m2": null}, "Hf": {"Vzz_1e21_V_per_m2": 1.69, "asymmetry": 0.25, "isotope": "177Hf", "quadrupole_coupling_size_MHz": 138, "highest_NQR_line_MHz": 29.3}, "Se1": {"Vzz_1e21_V_per_m2": 3.04, "asymmetry": 0.3}, "Se2": {"Vzz_1e21_V_per_m2": 4.01, "asymmetry": 0.6}}}, "structure": {"cell": {"a": 7.23, "b": 12.313, "c": 8.783, "beta": 106.5}, "sites": [["Cs", "4g", 0, 0.172, 0], ["Pu", "4h", 0, 0.333, 0.5], ["Hf", "2c", 0, 0, 0.5], ["Se", "4i", 0.2458, 0, 0.3189], ["Se", "8j", 0.2198, 0.1544, 0.6832]], "relaxed_in": "r²SCAN+rVV10", "starting_structure": "a calculated one from the Alexandria database"}, "ground_state": {"method": "r²SCAN+rVV10", "program": "dft", "energy_above_hull_meV_per_atom": 10, "magnetic_order": "ferromagnetic", "kind_of_order_is_decided_in_this_method": false}, "notes_on_the_results": {"notes": ["In 10²¹ V/m², Vzz comes out as +14.9 (asymmetry 0.14) at Pu. That isn't given as a value, since the f shell may be partly filled, and this calculation can't be relied on for which of its orbitals are filled.", "The remaining notes are on the crystal's structure and ground state.", "The ground state's moments on plutonium are the spins alone, without the orbital moments that spin–orbit coupling brings. The real moments on plutonium, and their order, may be quite different, or they may vanish.", "The magnetic order is undecided, since the lowest states are too close to rank with confidence.", "The gap depends on the order: in r²SCAN+rVV10 and on the same k-points, another state, with opposed spins and no net moment, has a gap that is 0.33 eV wider."]}, "run_times": {"this_property": ["r²SCAN+rVV10 single point with electric field gradients (11 atoms, 144 k-points, spin-polarised): 1.7 min on 16 vCPUs (Intel Xeon)."]}}